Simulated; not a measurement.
{"formula": "RuC4O4F6", "space_group": "P-1", "property": "orbital make-up of the electronic states", "method": {"name": "r²SCAN+rVV10, with Löwdin's projections of the states", "program": "our DFT code", "known_error": "In our tests on 61 crystals, our DFT code and VASP agreed within 0.05 eV on a centre and 1 point on a share nine times in ten, but another choice of orbitals often changes a share by 10 to 60% of itself, and typically moves a centre by 0.1 eV, or by 0.3 for an early metal's d and 0.7 for a metal's p."}, "notes": ["Our DFT code projects the states on free atoms' orbitals, made orthogonal by Löwdin's method, and our own script averages over energy, so counts and shares are approximate.", "A shell's centre is the mean energy of the middle 80% of its filled states, over all its element's atoms, and its marks are the means around their 10% and 90% points. Its count includes its share of the bonds, so a formally empty shell has one too.", "Energies are from the valence-band top, and states are counted down to −12 eV. A shell may have gaps between its marks, so its centre is a mean and needn't be a level. Weight in a distant band can pull a mark far out, and the centre too.", "The shares of the highest filled and the lowest empty state are means over any states that are degenerate with them. Those within 0.3 eV can differ, since a flatter band nearby can outweigh that state.", "The rest of the states lies in shells that aren't named, such as most elements' outer s, or in no orbital, as between the atoms. Most metals' empty p shells aren't projected on, so their neighbours' counts and shares take in part of that weight.", "The remaining notes are on the crystal's structure and ground state.", "Without a U, the gap in r²SCAN+rVV10 of a compound with moments on an open d shell can be several times too narrow.", "r²SCAN+rVV10 can choose the wrong magnetic order, or give one to a crystal that really has none."], "caution": "Some of these results are doubtful; see the notes after them.", "structure": {"cell": {"a": 5.248, "b": 8.659, "c": 8.179, "alpha": 86.96, "beta": 80.61, "gamma": 85.16}, "sites": [["Ru", "2i", 0.1741, 0.4637, 0.0618], ["C", "2i", 0.0431, 0.2309, 0.8628], ["C", "2i", 0.0551, 0.0721, 0.7843], ["C", "2i", 0.299, 0.6242, 0.7425], ["C", "2i", 0.4776, 0.7018, 0.599], ["O", "2i", 0.0624, 0.6303, 0.7385], ["O", "2i", 0.1377, 0.674, 0.1704], ["O", "2i", 0.2119, 0.2527, 0.9498], ["O", "2i", 0.4101, 0.562, 0.8593], ["F", "2i", 0.1813, 0.9731, 0.2125], ["F", "2i", 0.1711, 0.0815, 0.626], ["F", "2i", 0.1913, 0.9631, 0.864], ["F", "2i", 0.348, 0.7602, 0.4811], ["F", "2i", 0.3319, 0.4007, 0.4682], ["F", "2i", 0.4118, 0.1855, 0.3403]], "relaxed_in": "r²SCAN+rVV10", "starting_structure": "a measured one from the Crystallography Open Database"}, "values": {"filled_shells": {"Ru 4d": {"electrons_per_atom": 6.5, "centre_eV": -2.59, "lower_mark_eV": -7.1, "upper_mark_eV": -0.4}, "C 2p": {"electrons_per_atom": 1.3, "centre_eV": -8.86, "lower_mark_eV": -11.3, "upper_mark_eV": -4.8}, "O 2p": {"electrons_per_atom": 4.5, "centre_eV": -6.17, "lower_mark_eV": -9.7, "upper_mark_eV": -3.6}, "F 2p": {"electrons_per_atom": 5.0, "centre_eV": -7.23, "lower_mark_eV": -10.8, "upper_mark_eV": -5.4}}, "shares_within_0.3_eV_of_the_valence_band_top_percent": {"Ru 4d": 80, "O 2p": 18, "the rest": 1}, "shares_within_0.3_eV_of_the_conduction_band_bottom_percent": {"Ru 4d": 93, "O 2p": 4, "C 2p": 1, "the rest": 2}, "shares_of_the_highest_filled_state_percent": {"Ru 4d": 80, "O 2p": 19, "the rest": 1}, "shares_of_the_lowest_empty_state_percent": {"Ru 4d": 92, "O 2p": 4, "C 2p": 1, "the rest": 3}, "other_spins_edge_below_the_valence_band_top_eV": 0.44, "other_spins_edge_above_the_conduction_band_bottom_eV": 0.96, "top_and_bottom_have_opposite_spins": false}, "ground_state": {"method": "r²SCAN+rVV10", "program": "our DFT code", "energy_above_hull_meV_per_atom": 134, "magnetic_order": "ferromagnetic", "kind_of_order_is_decided_in_this_method": false}, "notes_on_the_results": {"notes": ["What a shell has below the lowest energy that is counted, as in the 2s bands of N, O and F, is left out, so its count can be short. That limit may run through a band here, so the marks and centres of C 2p and F 2p may depend on it.", "The remaining notes are on the crystal's structure and ground state.", "The crystal's relaxation moved far from the starting structure.", "Its volume ends 9% smaller and its cell's c ends 10% shorter than in the measured structure from which it began. The calculation leaves out thermal and zero-point expansion.", "The magnetic order is undecided, since the lowest states are too close to rank with confidence.", "The ground state leaves out spin–orbit coupling, which is strong on Ru, and can change or remove the moments, and with them the order and any gap."]}, "run_times": {"this_property": ["Our DFT code, r²SCAN+rVV10 single point with density of states (30 atoms, 96 k-points, 539-point k-mesh for the density of states, spin-polarised): 2.5 min on 16 vCPUs (AMD EPYC)."]}}